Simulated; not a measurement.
{"formula": "Nb2CuAs", "space_group": "P2_1/m", "property": "orbital make-up of the electronic states", "method": {"name": "r²SCAN, with Löwdin's projections of the states", "program": "our DFT code", "known_error": "In our tests on 61 crystals, our DFT code and VASP agreed within 0.05 eV on a centre and 1 point on a share nine times in ten, but another choice of orbitals often changes a share by 10 to 60% of itself, and typically moves a centre by 0.1 eV, or by 0.3 for an early metal's d and 0.7 for a metal's p."}, "notes": ["Our DFT code projects the states on free atoms' orbitals, made orthogonal by Löwdin's method, and our own script averages over energy, so counts and shares are approximate.", "A shell's centre is the mean energy of the middle 80% of its filled states, over all its element's atoms, and its marks are the means around their 10% and 90% points. Its count includes its share of the bonds, so a formally empty shell has one too.", "Energies are from the Fermi level, and states are counted down to −12 eV, or −17 for Nb 4d, As 4s and As 4p. A shell may have gaps between its marks, so its centre is a mean and needn't be a level. Weight in a distant band can pull a mark far out, and the centre too.", "Densities of states are of both spins, and are converged to about 5%, except beside narrow peaks and in dips. Those at the Fermi level are averaged over about 0.1 eV, so beside a steep edge they take in its tail.", "The rest of the states lies in shells that aren't named, such as most elements' outer s, or in no orbital, as between the atoms. Most metals' empty p shells aren't projected on, so their neighbours' counts and shares take in part of that weight."], "structure": {"cell": {"a": 5.171, "b": 3.658, "c": 7.023, "beta": 109.34}, "sites": [["Nb", "2e", 0.1855, 0.25, 0.4236], ["Nb", "2e", 0.1871, 0.25, 0.9235], ["Cu", "2e", 0.6559, 0.25, 0.7875], ["As", "2e", 0.6433, 0.25, 0.2844]], "relaxed_in": "r²SCAN", "starting_structure": "a calculated one from the Alexandria database"}, "values": {"filled_shells": {"Nb 4d": {"electrons_per_atom": 4.4, "centre_eV": -2.52, "lower_mark_eV": -6.1, "upper_mark_eV": -0.6}, "Cu 3d": {"electrons_per_atom": 9.6, "centre_eV": -4.01, "lower_mark_eV": -5.2, "upper_mark_eV": -2.5}, "As 4s": {"electrons_per_atom": 1.5, "centre_eV": -12.88, "lower_mark_eV": -13.4, "upper_mark_eV": -8.4}, "As 4p": {"electrons_per_atom": 3.7, "centre_eV": -5.05, "lower_mark_eV": -7.0, "upper_mark_eV": -2.3}}, "states_at_the_fermi_level_per_eV_per_atom": 0.3, "mean_states_per_eV_per_atom_in_ranges_from_the_fermi_level": {"−1.5 to 0 eV": 0.61, "−0.3 to 0 eV": 0.35, "0 to 0.3 eV": 0.29, "0 to 1.5 eV": 0.55}, "shares_at_the_fermi_level_percent": {"Nb 4d": 87, "Cu 3d": 7, "As 4p": 3, "the rest": 4}, "states_at_the_fermi_level_per_eV_per_atom_of_its_element": {"Nb 4d": 0.53, "Cu 3d": 0.079, "As 4s": 0.006, "As 4p": 0.03}}, "ground_state": {"method": "r²SCAN", "program": "our DFT code", "energy_above_hull_meV_per_atom": 78, "magnetic_order": "none"}, "notes_on_the_results": {"notes": ["Within 1.5 eV of the Fermi level the density of states, per eV and atom and averaged over about 0.1 eV, is highest (0.98) at −1.20 eV. Within 1.5 eV of the Fermi level it is lowest (0.26) at +0.05 eV."]}, "run_times": {"this_property": ["Our DFT code, r²SCAN single point with density of states (8 atoms, 420 k-points, 2,520-point k-mesh for the density of states): 35 s on 16 vCPUs (AMD EPYC)."]}}